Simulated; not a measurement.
{"formula": "MnFe3Nb8O24", "space_group": "P1", "property": "band gap", "method": {"name": "HSE06, without phonons or spin–orbit coupling", "program": "dft", "known_error": "In our tests on 44 magnetic insulators of 3d metals, HSE06 missed the measured gap, mostly an edge of absorption, by 0.7 eV on average, and was usually too wide."}, "notes": ["HSE06's band edges were sought on its k-mesh, at points where the ground state's bands lie at or near their edges, and where its own levels pointed to a narrower gap. So a place that symmetry doesn't fix is usually taken from those bands, and is only rough.", "Coordinates of k are in the reciprocal axes of the conventional cell.", "The remaining notes are on the crystal's structure and ground state.", "The crystal's structure is within 0.1 Å of space group P2.", "r²SCAN+U can choose the wrong magnetic order, or give one to a crystal that really has none.", "With a U, an order of the d orbitals can distort a crystal far more than it really does."], "caution": "The crystal's structure or ground state is in some doubt; see the notes after the results.", "structure": {"cell": {"a": 5.055, "b": 5.764, "c": 14.359, "alpha": 89.84, "beta": 89.79, "gamma": 89.89}, "sites": [["Mn", "1a", 0, 0, 0], ["Fe", "1a", 0.495, 0.1617, 0.5007], ["Fe", "1a", 0.5007, 0.6569, 0.0009], ["Fe", "1a", 0.9952, 0.4944, 0.5006], ["Nb", "1a", 0.0001, 0.0082, 0.6602], ["Nb", "1a", 0.4968, 0.6458, 0.3396], ["Nb", "1a", 0.4978, 0.1427, 0.8377], ["Nb", "1a", 0.499, 0.1465, 0.1622], ["Nb", "1a", 0.5008, 0.645, 0.6604], ["Nb", "1a", 0.9968, 0.0116, 0.3401], ["Nb", "1a", 0.9977, 0.5111, 0.162], ["Nb", "1a", 0.9988, 0.5084, 0.8378], ["O", "1a", 0.146, 0.2167, 0.4193], ["O", "1a", 0.1525, 0.7084, 0.0811], ["O", "1a", 0.1715, 0.1991, 0.7544], ["O", "1a", 0.1725, 0.7013, 0.7434], ["O", "1a", 0.1745, 0.7282, 0.4025], ["O", "1a", 0.1787, 0.2278, 0.0987], ["O", "1a", 0.3186, 0.4244, 0.9013], ["O", "1a", 0.3245, 0.9559, 0.2562], ["O", "1a", 0.325, 0.4565, 0.2452], ["O", "1a", 0.3251, 0.9329, 0.596], ["O", "1a", 0.3441, 0.449, 0.5806], ["O", "1a", 0.3521, 0.9367, 0.9185], ["O", "1a", 0.6463, 0.4402, 0.4193], ["O", "1a", 0.6498, 0.9455, 0.0818], ["O", "1a", 0.6716, 0.452, 0.7539], ["O", "1a", 0.6721, 0.9516, 0.7431], ["O", "1a", 0.6744, 0.9295, 0.4023], ["O", "1a", 0.6757, 0.4325, 0.0972], ["O", "1a", 0.8181, 0.2238, 0.9003], ["O", "1a", 0.8244, 0.7026, 0.2559], ["O", "1a", 0.8255, 0.7221, 0.596], ["O", "1a", 0.8257, 0.203, 0.2446], ["O", "1a", 0.8441, 0.2063, 0.5804], ["O", "1a", 0.8441, 0.7078, 0.9176]], "relaxed_in": "r²SCAN+U (U = 1.7 eV on Mn and 2.5 eV on Fe)", "starting_structure": "a calculated one from the Materials Project"}, "values": {"band_gap_eV": 2.4, "gap_type": "direct", "valence_top_at": "near k = (−0.08, 0.02, 0.21)", "conduction_bottom_at": "near k = (−0.08, 0.02, 0.21)", "least_direct_gap_eV": 2.4, "sizes_of_the_largest_moments_within_atomic_spheres_μB": {"Mn": 4.21, "Fe": 3.47}}, "ground_state": {"method": "r²SCAN+U", "program": "dft", "energy_above_hull_meV_per_atom": 0, "band_gap_eV": 1.92, "magnetic_order": "ferrimagnetic", "kind_of_order_is_decided_in_this_method": false}, "notes_on_the_results": {"notes": ["Both edges belong to the minority spin.", "The valence bands are as high at Γ, to within 0.01 eV.", "The remaining notes are on the crystal's structure and ground state.", "The crystal's relaxation began in space group P2 with 36 atoms in the primitive cell, and didn't keep that symmetry.", "The magnetic order is undecided, since the lowest states are too close to rank with confidence.", "The gap depends on the order: in r²SCAN+U and on the same k-points, another state, with opposed spins and no net moment, has a gap that is 0.09 eV wider."]}, "run_times": {"this_property": ["HSE06 single point with band energies, 2 runs (36 atoms, 16 k-points, bands at 5 k-points, spin-polarised): 3.1 to 3.3 min each on 16 vCPUs (AMD EPYC).", "PBEsol+U single point, 2 runs (36 atoms, 9 k-points, spin-polarised): 36 to 50 s each on 4 vCPUs (AMD EPYC).", "PBEsol+U search for the lowest filling of the orbitals (36 atoms, 9 k-points, spin-polarised, light settings): 5.2 min on 4 vCPUs (AMD EPYC).", "Together these used 2.2 vCPU-hours."]}}